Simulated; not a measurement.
{"formula": "GeIrTe", "space_group": "P2_1", "property": "effective masses", "method": {"name": "r²SCAN without spin–orbit coupling or phonons, as the bare bands' conductivity masses, averaged over each edge's carriers at 300 K", "program": "The DFT code and BoltzTraP2 26.3.1", "known_error": "In our tests against HSE06 with spin–orbit coupling, r²SCAN's mean masses were 8% off for the electrons of 12 semiconductors and 13% off for the holes of nine, which were mostly too light."}, "notes": ["A carrier's mass is the harmonic mean over directions.", "The distance to the next band is the least at one k-point, among the states within 0.1 eV of the edge.", "Spin–orbit coupling on its heavy atoms can change the masses markedly.", "Coordinates of k are in the reciprocal axes of the conventional cell.", "The remaining notes are on the crystal's structure and ground state.", "With spin–orbit coupling a gap in r²SCAN is usually too narrow, so it needn't be nearer the real one than the gap without."], "caution": "The crystal's structure or ground state is in some doubt; see the notes after the results.", "structure": {"cell": {"a": 6.414, "b": 6.376, "c": 6.523, "beta": 114.2}, "sites": [["Ge", "2a", 0.145, 0, 0.1348], ["Ge", "2a", 0.3515, 0.4929, 0.4228], ["Ir", "2a", 0.269, 0.648, 0.0507], ["Ir", "2a", 0.2769, 0.1464, 0.5347], ["Te", "2a", 0.1551, 0.7635, 0.6237], ["Te", "2a", 0.3361, 0.2672, 0.9362]], "relaxed_in": "r²SCAN", "starting_structure": "a calculated one from the Alexandria database"}, "values": {"electron_mass_mₑ": 1.6, "electron_masses_by_direction_mₑ": {"at 5° from [10−1]": 0.93, "at 4° from [101]": 1.9, "along b": 3.4}, "electron_density_of_states_mass_mₑ": 2.0, "effective_density_of_conduction_states_at_300_K_per_cm3": 7.2e+19, "conduction_bottom_at": "zone-boundary point k = (0, 0, 0.5)", "distance_to_the_next_conduction_band_eV": 0.12, "hole_mass_mₑ": 0.49, "hole_masses_by_direction_mₑ": {"along [10−1]": 0.34, "along b": 0.49, "along [101]": 0.93}, "hole_density_of_states_mass_mₑ": 1.6, "effective_density_of_valence_states_at_300_K_per_cm3": 5.2e+19, "valence_top_at": "near k = (0.41, 0, −0.3)", "distance_to_the_next_valence_band_eV": 0.0}, "ground_state": {"method": "r²SCAN", "program": "dft", "energy_above_hull_meV_per_atom": 97, "magnetic_order": "none"}, "notes_on_the_results": {"notes": ["The remaining notes are on the crystal's structure and ground state.", "The crystal lies 97 meV per atom above another structure of this formula, one from Alexandria in space group P2_1/c.", "Without spin–orbit coupling, a narrow gap in r²SCAN of a compound of Sb, Te, Hg or Tl can be too wide as well as too narrow."]}, "run_times": {"this_property": ["r²SCAN single point with band energies, 5 runs (12 atoms, 96 k-points): from 18 s (bands at 75 k-points) to 75 s (bands at 320 k-points) on 16 vCPUs (Intel Xeon), summing to 4.4 min.", "r²SCAN single point with band energies, 2 runs (12 atoms, 96 k-points): 29 s (bands at 1 k-point) and 55 s (bands at 41 k-points) on 4 vCPUs (Intel Xeon).", "BoltzTraP2, band interpolation and Boltzmann transport (12 atoms, 5 bands, 622 irreducible k-points): 27 s on 4 vCPUs (Intel Xeon).", "Together these used 78 vCPU-minutes."]}}